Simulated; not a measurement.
{"material": "amorphous Al₄₆Ti₂₄Mg₁₅Si₁₅ oxide", "family": "silicate glasses and oxynitrides", "design": {"base": "Al", "second": "Mg", "second_percent": 15, "third": "Ti", "third_percent": 24, "fourth": "Si", "fourth_percent": 15, "nitrogen": 0}, "nominal_atomic_percent": {"Al": 17.56, "Mg": 5.73, "O": 61.83, "Si": 5.73, "Ti": 9.16}, "method": "One cell of this glass, which learned potentials quenched from the melt and DFT then relaxed. One cell's values scatter about the glass's. Springs kept the hot anions from pairing. So fast a quench leaves more disorder than a real glass has, and the composition may really crystallise or unmix. VASP then calculated the cells in r²SCAN+rVV10 at one k-point, without spin. A cell counts as relaxed if no force is over 0.15 eV/Å. A learned potential proposes how the ions follow a strain or a field, and directions in which it slides are pinned. That can leave one cell's modulus a fifth too high. The moduli are Voigt's averages, an upper bound. Neighbours are counted within 1.32 times the cation's usual distance to its three nearest anions, and their means are over the cations. The mean bond length averages each kind of bond's median. The formation energy is from the elements' crystals and molecules, whose runs had their own cutoff and k-meshes, with no correction. The electrons' responses are plain r²SCAN's. The spectrum is of independent electrons on a finer mesh, with the empty bands raised by HSE06's shift. Tauc's line is fitted where α is 30,000 to 200,000 per cm, and no gap is given where it ends well below the cells' lowest transitions. The index is at 633 nm, from ε∞ in a finite field, with that spectrum's dispersion.", "check_against_measurements": {"summary": "Against measurements on dense films and bulk glasses of oxides and oxynitrides, this method's mean error, and its root-mean-square error in a change, were: density 1% low and 5% (45 cases); Young's modulus 18% low and 21% (29 cases); index 1% high and 3% (34 cases); dielectric constant κ 3% low and 37% (76 cases); Tauc gap 13% low and 23% (31 cases, and 1 with no value). Over amorphous materials of all sorts, they were 1% high and 2% for 50 bond lengths, and 1% high and 13% for 53 coordination numbers. No formation energy or thermal conductivity was compared.", "properties": {"density": {"bar": "met", "least_change_taken_as_resolved": "12%"}, "Young's modulus": {"bar": "missed, with an error in a change of 21% (23% among films), against a bar of 11% and 64% for predicting no change", "least_change_taken_as_resolved": "26%"}, "refractive index": {"bar": "missed, with an error in a change of 4.1% among films, against a bar of 3.5% and 19% for predicting no change", "least_change_taken_as_resolved": "7%"}, "dielectric constant κ": {"bar": "missed, with an error in a change of 37% (45% among films), against a bar of 15% and 90% for predicting no change", "least_change_taken_as_resolved": "45%"}, "Tauc gap": {"bar": "missed, with an error in a change of 23%, against a bar of 9% and 39% for predicting no change", "least_change_taken_as_resolved": "26%"}, "mean bond length": {"bar": "missed, with an error in a change of 2.7% among films, against a bar of 2% and 22% for predicting no change", "least_change_taken_as_resolved": "4%"}, "mean coordination number": {"bar": "missed, with an error in a change of 13% (15% among films), against a bar of 10% and 69% for predicting no change", "least_change_taken_as_resolved": "17%"}}}, "atoms_in_the_cell": {"Al": 18, "Mg": 6, "O": 63, "Si": 6, "Ti": 9}, "density_g_per_cm3": 3.132, "youngs_modulus_gpa": 138.57, "mean_coordination": 4.692, "mean_bond_length_angstrom": 1.858, "formation_energy_ev_per_atom": -3.163, "static_dielectric_constant": 9.579, "refractive_index": 1.803, "tauc_gap_ev": 4.58, "bulk_modulus_gpa": 110.668, "shear_modulus_gpa": 53.655, "electronic_dielectric_constant": 3.156, "hse06_gap_between_levels_at_gamma_ev": 4.432, "failures": [], "structure_from_the_learned_potential": {"cubic_cell_side_angstrom": 10.598, "positions_angstrom": {"Al": [[9.823, 7.782, 3.796], [10.37, 4.814, 3.069], [4.464, 3.719, 1.494], [2.866, 1.811, 8.588], [8.918, 3.773, 7.972], [1.879, 2.531, 3.325], [8.827, 2.033, 4.676], [2.534, 9.69, 10.074], [4.498, 6.318, 2.537], [5.5, 7.041, 10.252], [3.724, 1.177, 1.219], [8.483, 7.295, 9.66], [1.323, 4.562, 8.335], [2.101, 7.821, 7.553], [6.84, 3.181, 6.58], [6.717, 1.727, 0.782], [10.238, 0.583, 10.534], [7.166, 9.473, 5.95]], "Mg": [[7.788, 0.534, 8.385], [4.022, 5.112, 7.67], [7.433, 5.284, 1.773], [4.592, 9.089, 2.074], [0.343, 3.511, 5.624], [8.169, 6.165, 5.896]], "O": [[5.081, 2.297, 0.678], [4.62, 0.521, 2.712], [5.279, 3.916, 6.778], [6.284, 10.236, 7.26], [4.348, 7.157, 0.992], [9.368, 0.502, 3.851], [10.414, 6.637, 2.678], [3.276, 4.658, 0.617], [9.938, 7.329, 0.006], [2.51, 1.96, 10.425], [6.93, 7.75, 5.55], [7.143, 2.129, 5.172], [3.427, 0.087, 8.873], [4.461, 6.072, 9.255], [4.273, 10.515, 5.31], [3.523, 10.108, 0.807], [5.51, 8.7, 9.699], [1.197, 1.0, 2.857], [2.524, 8.11, 9.322], [9.294, 4.621, 1.596], [4.672, 2.606, 4.48], [10.375, 2.456, 0.229], [0.823, 5.213, 4.616], [1.065, 3.79, 2.339], [8.216, 8.413, 3.293], [7.014, 1.304, 2.517], [3.417, 8.875, 6.924], [8.011, 4.507, 6.655], [6.707, 0.549, 10.064], [10.584, 4.034, 7.429], [1.874, 7.147, 0.985], [2.756, 3.553, 8.153], [1.054, 10.218, 5.144], [2.09, 7.38, 5.587], [7.687, 3.089, 0.534], [0.129, 9.104, 2.989], [2.043, 2.699, 5.033], [3.144, 8.82, 3.455], [3.129, 5.934, 3.481], [4.053, 1.653, 7.157], [9.719, 7.442, 5.511], [7.726, 2.423, 7.939], [9.014, 0.108, 1.155], [1.189, 4.844, 10.083], [5.582, 7.56, 3.219], [7.156, 6.503, 10.589], [9.731, 0.553, 8.816], [9.099, 4.484, 9.544], [0.508, 8.75, 7.467], [3.192, 2.642, 2.173], [2.105, 6.117, 8.098], [8.818, 9.612, 6.666], [9.879, 1.717, 6.112], [6.593, 9.433, 1.405], [7.707, 6.001, 3.814], [5.522, 4.893, 2.175], [9.633, 3.469, 4.099], [3.152, 4.982, 5.883], [1.425, 1.196, 7.729], [8.863, 7.144, 7.88], [6.828, 10.185, 4.394], [0.85, 9.865, 0.146], [8.045, 9.019, 9.647]], "Si": [[6.7, 9.539, 10.367], [2.284, 5.902, 4.844], [7.007, 7.451, 3.919], [0.332, 10.57, 3.703], [9.184, 3.635, 0.309], [9.663, 8.218, 6.96]], "Ti": [[7.951, 10.316, 2.533], [0.384, 7.991, 1.214], [5.564, 0.99, 4.11], [2.739, 6.343, 10.148], [4.434, 10.409, 7.262], [3.743, 3.085, 5.89], [2.785, 9.246, 5.031], [1.746, 3.502, 0.623], [0.028, 0.417, 7.157]]}}, "structure_relaxed_by_dft": {"cubic_cell_side_angstrom": 10.588, "positions_angstrom": {"Al": [[9.824, 7.774, 3.78], [10.358, 4.811, 3.063], [4.465, 3.712, 1.506], [2.865, 1.806, 8.581], [8.903, 3.773, 7.968], [1.869, 2.532, 3.321], [8.817, 2.022, 4.667], [2.529, 9.679, 10.061], [4.493, 6.314, 2.541], [5.493, 7.03, 10.245], [3.715, 1.168, 1.222], [8.48, 7.272, 9.645], [1.313, 4.558, 8.331], [2.098, 7.812, 7.544], [6.828, 3.172, 6.578], [6.702, 1.732, 0.769], [10.229, 0.586, 10.53], [7.165, 9.476, 5.941]], "Mg": [[7.779, 0.535, 8.377], [4.015, 5.094, 7.676], [7.426, 5.281, 1.772], [4.582, 9.078, 2.079], [0.333, 3.498, 5.62], [8.176, 6.162, 5.892]], "O": [[5.065, 2.291, 0.674], [4.61, 0.505, 2.712], [5.264, 3.902, 6.773], [6.285, 10.243, 7.246], [4.352, 7.16, 1.001], [9.354, 0.494, 3.847], [10.415, 6.628, 2.664], [3.274, 4.655, 0.633], [9.944, 7.324, 10.579], [2.505, 1.956, 10.422], [6.94, 7.755, 5.547], [7.135, 2.116, 5.173], [3.424, 0.087, 8.863], [4.443, 6.062, 9.257], [4.264, 10.503, 5.306], [3.51, 10.09, 0.81], [5.501, 8.684, 9.681], [1.193, 1.002, 2.845], [2.512, 8.1, 9.314], [9.287, 4.62, 1.595], [4.668, 2.605, 4.457], [10.361, 2.452, 0.227], [0.811, 5.207, 4.619], [1.074, 3.799, 2.334], [8.217, 8.409, 3.284], [7.001, 1.305, 2.505], [3.421, 8.865, 6.93], [8.0, 4.498, 6.639], [6.707, 0.541, 10.058], [10.571, 4.016, 7.426], [1.882, 7.151, 0.997], [2.745, 3.547, 8.163], [1.049, 10.214, 5.14], [2.09, 7.374, 5.592], [7.674, 3.091, 0.534], [0.142, 9.095, 2.981], [2.034, 2.694, 5.03], [3.131, 8.82, 3.454], [3.118, 5.933, 3.476], [4.046, 1.654, 7.145], [9.726, 7.447, 5.496], [7.712, 2.426, 7.943], [9.011, 0.096, 1.16], [1.193, 4.853, 10.079], [5.571, 7.557, 3.233], [7.149, 6.496, 10.583], [9.721, 0.551, 8.812], [9.088, 4.496, 9.534], [0.516, 8.753, 7.462], [3.187, 2.637, 2.176], [2.094, 6.108, 8.086], [8.816, 9.61, 6.655], [9.86, 1.713, 6.108], [6.588, 9.41, 1.405], [7.718, 5.998, 3.808], [5.519, 4.891, 2.184], [9.63, 3.449, 4.08], [3.148, 4.972, 5.879], [1.429, 1.194, 7.718], [8.867, 7.129, 7.864], [6.818, 10.173, 4.379], [0.851, 9.863, 0.143], [8.043, 8.998, 9.626]], "Si": [[6.698, 9.518, 10.351], [2.275, 5.896, 4.842], [7.006, 7.448, 3.917], [0.33, 10.559, 3.695], [9.172, 3.636, 0.307], [9.663, 8.215, 6.949]], "Ti": [[7.934, 10.296, 2.529], [0.389, 7.996, 1.205], [5.566, 0.998, 4.095], [2.726, 6.338, 10.143], [4.431, 10.402, 7.249], [3.74, 3.08, 5.875], [2.779, 9.237, 5.038], [1.754, 3.505, 0.623], [0.022, 0.418, 7.156]]}}, "run_times": ["melt and quench on the learned potential PET-MAD-S 1.6 (with VASP's single points, to correct its pressure), 6 runs (97 to 102 atoms): 2,627 to 8,475 s each on 4 vCPUs (AMD EPYC, Intel Xeon).", "r²SCAN+rVV10 relaxation in VASP, 6 runs (97 to 102 atoms): 273 to 610 s each on 16 vCPUs (AMD EPYC, Intel Xeon).", "r²SCAN response to a field in VASP, 4 runs (100 to 102 atoms): 796 to 1,456 s each on 16 vCPUs (AMD EPYC, Intel Xeon).", "r²SCAN+rVV10 force constants in VASP, 4 runs (100 to 102 atoms): 425 to 799 s each on 16 vCPUs (AMD EPYC, Intel Xeon).", "r²SCAN+rVV10 elastic constants in VASP, 6 runs (97 to 102 atoms): 762 to 1,099 s each on 16 vCPUs (AMD EPYC, Intel Xeon).", "HSE06 levels in VASP, 4 runs (100 to 102 atoms): 114 to 202 s each on 16 vCPUs (AMD EPYC, Intel Xeon).", "r²SCAN optical spectrum in VASP, 4 runs (100 to 102 atoms): 466 to 557 s each on 16 vCPUs (AMD EPYC, Intel Xeon)."]}